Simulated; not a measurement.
{"formula": "LaMnSi2", "space_group": "Cmcm", "property": "altermagnetism and spin splitting", "method": {"name": "r²SCAN", "program": "dft", "known_error": "Its classing of a given order agreed with a second analysis for all 137 antiferromagnets in our tests, so it is as sure as the calculated order and structure."}, "notes": ["In the calculated order, spins are opposed in all of the Mn–Mn pairs at 2.98 Å and in none at 4.16 Å. The real crystal's pattern can be another.", "The remaining notes are on the crystal's structure and ground state.", "r²SCAN can give a metal moments that are too large, or that the real one lacks, and can choose the wrong order."], "values": {"is_altermagnet": false, "largest_spin_moment_within_a_sphere_μB": 3.5}, "measured": ["Measured: ordered moment 2.07 μB (for Mn, give or take 0.19, at 2 K, by neutron diffraction, on a powder).", "Measured: ordered moment 2.07 μB (TbFeSi2 type, for Mn, neutron diffraction)."], "structure": {"cell": {"a": 4.267, "b": 17.693, "c": 4.159}, "sites": [["La", "4c", 0, 0.0995, 0.25], ["Mn", "4c", 0, 0.7508, 0.25], ["Si", "4c", 0, 0.3272, 0.25], ["Si", "4c", 0, 0.4668, 0.25]], "relaxed_in": "r²SCAN", "starting_structure": "a measured one from the Crystallography Open Database"}, "ground_state": {"method": "r²SCAN", "program": "dft", "energy_above_hull_meV_per_atom": 0, "magnetic_order": "antiferromagnetic"}, "notes_on_the_results": {"notes": ["It isn't an altermagnet, since a translation takes one spin's atoms to the other's, which makes the two spins' bands the same at every k-point. None of the orders that were searched is one."]}}